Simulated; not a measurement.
{"formula": "BaP2O6", "space_group": "P2_1/c", "property": "Bader charges", "method": {"name": "r²SCAN, with Bader's analysis of the density", "program": "our DFT code", "known_error": "In our tests on over 100 crystals, our DFT code's and VASP's mean charges of an element differed by 0.01 e in the median, and by about 0.3 e at most, in perchlorates, where our DFT code's match a calculation with all the electrons."}, "notes": ["Sites are numbered by element in the order of the structure's list, and are given only where an element's atoms differ by 0.05 e or more.", "A Bader charge is not an oxidation state: in a salt it's usually smaller, and in an alloy it also counts how the atoms share the space.", "Our own script averages the atoms' charges, and gives any maximum of the density on a bond between two like atoms of a non-metal or metalloid to those atoms.", "The remaining notes are on the crystal's structure and ground state.", "The gap in r²SCAN is typically 20 to 30% too narrow, by our tests."], "values": {"mean_charges_e": {"Ba": 1.73, "P": 3.86, "O": -1.58}, "charges_of_unlike_sites_e": {"O1": -1.56, "O2": -1.56, "O3": -1.56, "O4": -1.62, "O5": -1.61, "O6": -1.56}, "mean_basin_volumes_Å3": {"Ba": 24.1, "P": 2.9, "O": 16.0}}, "structure": {"cell": {"a": 7.539, "b": 6.932, "c": 11.783, "beta": 124.72}, "sites": [["Ba", "4e", 0.1805, 0.0967, 0.3236], ["P", "4e", 0.2069, 0.7045, 0.5781], ["P", "4e", 0.4565, 0.6068, 0.3363], ["O", "4e", 0.0648, 0.6836, 0.6281], ["O", "4e", 0.1134, 0.7255, 0.9357], ["O", "4e", 0.2901, 0.0302, 0.8174], ["O", "4e", 0.3171, 0.0029, 0.1021], ["O", "4e", 0.4069, 0.6591, 0.1849], ["O", "4e", 0.4985, 0.7087, 0.9128]], "relaxed_in": "r²SCAN", "starting_structure": "a measured one from the Crystallography Open Database"}, "ground_state": {"method": "r²SCAN", "program": "our DFT code", "energy_above_hull_meV_per_atom": 0, "magnetic_order": "none"}, "run_times": {"this_property": ["Our DFT code, r²SCAN single point with Bader charges (36 atoms, 72 k-points): 25 s on 16 vCPUs (AMD EPYC)."]}}